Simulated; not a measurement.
{"formula": "Hf3Ni4Sb2As2", "space_group": "I-42m", "property": "orbital make-up of the electronic states", "method": {"name": "r²SCAN, with Löwdin's projections of the states", "program": "our DFT code", "known_error": "In our tests on 61 crystals, our DFT code and VASP agreed within 0.05 eV on a centre and 1 point on a share nine times in ten, but another choice of orbitals often changes a share by 10 to 60% of itself, and typically moves a centre by 0.1 eV, or by 0.3 for an early metal's d and 0.7 for a metal's p."}, "notes": ["Our DFT code projects the states on free atoms' orbitals, made orthogonal by Löwdin's method, and our own script averages over energy, so counts and shares are approximate.", "A shell's centre is the mean energy of the middle 80% of its filled states, over all its element's atoms, and its marks are the means around their 10% and 90% points. Its count includes its share of the bonds, so a formally empty shell has one too.", "Energies are from the valence-band top, and states are counted down to −12 eV, or −17 for Hf 5d, Sb 5s, Sb 5p, As 4s and As 4p. A shell may have gaps between its marks, so its centre is a mean and needn't be a level. Weight in a distant band can pull a mark far out, and the centre too.", "The shares of the highest filled and the lowest empty state are means over any states that are degenerate with them. Those within 0.3 eV can differ, since a flatter band nearby can outweigh that state.", "The rest of the states lies in shells that aren't named, such as most elements' outer s, or in no orbital, as between the atoms. Most metals' empty p shells aren't projected on, so their neighbours' counts and shares take in part of that weight.", "These states are calculated without spin–orbit coupling, which would split Hf 5d and Sb 5p."], "caution": "The crystal's structure or ground state is in some doubt; see the notes after the results.", "values": {"filled_shells": {"Hf 5d": {"electrons_per_atom": 3.1, "centre_eV": -2.77, "lower_mark_eV": null, "upper_mark_eV": -0.6}, "Ni 3d": {"electrons_per_atom": 8.9, "centre_eV": -2.12, "lower_mark_eV": -3.5, "upper_mark_eV": -1.0}, "Sb 5s": {"electrons_per_atom": 1.5, "centre_eV": -10.22, "lower_mark_eV": -11.0, "upper_mark_eV": -6.4}, "Sb 5p": {"electrons_per_atom": 3.7, "centre_eV": -3.67, "lower_mark_eV": -5.7, "upper_mark_eV": -0.9}, "As 4s": {"electrons_per_atom": 1.6, "centre_eV": -11.21, "lower_mark_eV": -11.8, "upper_mark_eV": -8.2}, "As 4p": {"electrons_per_atom": 3.9, "centre_eV": -3.23, "lower_mark_eV": -5.4, "upper_mark_eV": -0.9}}, "shares_within_0.3_eV_of_the_valence_band_top_percent": {"Hf 5d": 44, "Ni 3d": 32, "As 4p": 11, "Sb 5p": 8, "the rest": 5}, "shares_within_0.3_eV_of_the_conduction_band_bottom_percent": {"Ni 3d": 41, "Hf 5d": 36, "Sb 5p": 11, "As 4p": 4, "As 4s": 2, "the rest": 5}, "shares_of_the_highest_filled_state_percent": {"Hf 5d": 49, "Ni 3d": 36, "As 4p": 12, "the rest": 4}, "shares_of_the_lowest_empty_state_percent": {"Ni 3d": 47, "Hf 5d": 26, "Sb 5p": 13, "As 4s": 6, "Sb 5s": 1, "the rest": 7}}, "structure": {"cell": {"a": 5.969, "c": 11.409}, "sites": [["Hf", "2a", 0, 0, 0], ["Hf", "4d", 0, 0.5, 0.25], ["Ni", "8i", 0.2431, 0.2431, 0.1229], ["Sb", "4e", 0, 0, 0.2647], ["As", "4c", 0, 0.5, 0]], "relaxed_in": "r²SCAN", "starting_structure": "a calculated one from the Open Quantum Materials Database"}, "ground_state": {"method": "r²SCAN", "program": "our DFT code", "energy_above_hull_meV_per_atom": 49, "magnetic_order": "none"}, "notes_on_the_results": {"notes": ["Part of Hf 5d lies far down, among the s bands, which pull its lower mark down to −7.3 eV, so that isn't given as a value.", "The remaining notes are on the crystal's structure and ground state.", "Without spin–orbit coupling, a narrow gap in r²SCAN of a compound of Sb, Te, Hg or Tl can be too wide as well as too narrow."]}, "run_times": {"this_property": ["Our DFT code, r²SCAN single point with density of states (11 atoms, 6×6×6 k-mesh, 11×11×11 k-mesh for the density of states): 40 s on 16 vCPUs (AMD EPYC)."]}}